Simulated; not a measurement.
{"formula": "TlAlF4", "space_group": "C2/c", "property": "lattice thermal conductivity", "of": {"temperature_K": 600}, "method": {"name": "the phonons' Boltzmann equation with three-phonon, four-phonon and isotope scattering, and wave-like tunnelling between branches, on forces from r²SCAN", "program": "The DFT code, phono3py 4.13 and FourPhonon 1.3, with our own scripts for the force constants", "known_error": "In our tests near 300 K, some in PBEsol, crystals that were too anharmonic for this method or had imaginary modes came out at 0.3 to 4 times the measured value."}, "notes": ["The crystal is taken as perfectly ordered, and any mixing of its elements on one kind of site, as in a solid solution, would usually lower the conductivity, and greatly if their masses differ widely.", "Wavevectors q are in the reciprocal axes of the conventional cell.", "The vibrations are calculated without spin–orbit coupling, which can shift them with such heavy atoms.", "The remaining notes are on the crystal's structure and ground state.", "Without spin–orbit coupling, the gap in r²SCAN of a halide of Tl or Pb is typically about 10% too narrow.", "With spin–orbit coupling a gap in r²SCAN is usually too narrow, so it needn't be nearer the real one than the gap without."], "caution": "Some of these results are doubtful; see the notes after them.", "values": {"conductivity_W_per_m_K": null}, "structure": {"cell": {"a": 13.588, "b": 5.071, "c": 5.097, "beta": 111.46}, "sites": [["Tl", "4e", 0, 0.2383, 0.25], ["Al", "4c", 0.25, 0.25, 0], ["F", "8f", 0.1126, 0.3133, 0.8568], ["F", "8f", 0.2291, 0.0375, 0.2662]], "relaxed_in": "r²SCAN", "starting_structure": "a calculated one from the Materials Project"}, "ground_state": {"method": "r²SCAN", "program": "dft", "energy_above_hull_meV_per_atom": 0, "magnetic_order": "none"}, "notes_on_the_results": {"notes": ["The conductivity isn't settled, since at 600 K the calculated widths of its phonons are on average 18.4% of their frequencies, counting none as over 100%, and we trust this perturbation theory only up to 8%. Without four-phonon scattering, whose calculated rates are unsure once they are so high, the mean width would be 8.2%. The fitted force constants give no imaginary phonon.", "The solution itself came to 1.58 W/(m K), as a mean over directions. That and the figures below may be far off, and count as no values. In our tests, crystals that were too anharmonic mostly came out at 0.4 to 0.9 times their measured conductivities, but CuI at 4 times. The force constants were fitted to the forces in 118 randomly displaced supercells, with Born charges found by perturbation theory with r²SCAN.", "By direction, the solution came to 0.74 W/(m K) along a, 2.05 along b and 2.17 along c, and its principal values are 0.52, 2.05 and 2.17. The lowest lies along the normal to b and c.", "The heat capacity is 2.87 MJ/(m³ K). In displacements as large as classical thermal motion's, the cubic forces are 22% of the harmonic ones. The strongest bonds set that figure, which says little of a loosely held atom. Over all the modes, most of which carry little heat, the phonons' widths are on average 18.4% of their frequencies, and would be 8.2% without four-phonon scattering. Four-phonon collisions make 30% of the scattering of those that carry the heat.", "Half of the heat is carried by phonons below 348 cm⁻¹, and nine tenths below 534, in a spectrum that reaches 765. Half is carried by free paths of over 0.89 nm, in modes that hold 11% of the heat capacity. Half is carried by phonons that are faster than 2.9 km/s, and half by those that live longer than 0.31 ps. These medians follow whichever modes still carry the heat, so more scattering can raise them. Those figures are of the mean over directions. In the worst one, half of the heat is carried by modes that hold 1.8% of the heat capacity, and the carriers' velocities have a median component that way of 1.2 km/s, and their lifetimes a median of 0.25 ps. In the best, those are 7.8%, 2.4 km/s and 0.31 ps.", "By frequency, in steps of 100 cm⁻¹ from zero, the shares of the heat are 11, 16, 12, 27, 19, 9 and 4%, with 2% above 700. By branch, counted from the lowest at each wavevector, the first 6 carry 2, 1, 2, 2, 1 and 1%, and the other 30 together 92%.", "These are the 8 modes with the largest shares of the heat on this mesh of 726 wavevectors, each with its number of equivalent wavevectors, its frequency, speed and lifetime, and their joint share: branch 25 at q = (1/3, 1/11, 0), ×4, 357 cm⁻¹, 6.7 km/s, 0.43 ps, 0.3%; branch 25 at q = (1/3, 1/11, 1/11), ×4, 367 cm⁻¹, 6.5 km/s, 0.38 ps, 0.2%; branch 25 at q = (1/3, 0, −1/11), ×2, 356 cm⁻¹, 8.0 km/s, 0.47 ps, 0.2%; branch 36 at q = (0, 0, 1/11), ×2, 682 cm⁻¹, 16 km/s, 0.13 ps, 0.2%; branch 25 at q = (1/3, 1/11, −1/11), ×4, 377 cm⁻¹, 5.6 km/s, 0.44 ps, 0.2%; branch 25 at q = (2/3, 2/11, 1/11), ×4, 378 cm⁻¹, 5.8 km/s, 0.38 ps, 0.2%; branch 26 at q = (2/3, 2/11, 2/11), ×4, 402 cm⁻¹, 6.0 km/s, 0.36 ps, 0.2%; branch 1 at q = (0, 0, 1/11), ×2, 10 cm⁻¹, 2.1 km/s, 3.7 ps, 0.2%. The modes nearest Γ also stand for the longer waves that the mesh misses, so their shares, and those of the lowest frequencies, depend on the mesh. The four-phonon rates are sampled at random, so the lifetime and share of a mode that is scattered mostly that way can be far off.", "It would be 38% higher without four-phonon scattering, the same with one isotope of each element, and 2% lower by relaxation times, which treat every collision as resisting the flow. Tunnelling between modes gives 38% of it, or 0.61 W/(m K), which is left out of the shares of the heat above. In grains of 100 nm, whose walls scatter every phonon, it is 1.57 W/(m K), or 99% as much. That includes 0.61 W/(m K) of tunnelling, which was calculated again with the walls' scattering added to the modes' widths. Of the heat in those grains, tunnelling aside, half is carried below 348 cm⁻¹ and nine tenths below 534, and the lowest three branches carry 5%. With tunnelling, the conductivity within such a grain is 0.73 W/(m K) along a, 2.04 along b and 2.15 along c. Tunnelling isn't calculated again for the mean values without four-phonon scattering and with one isotope of each element, but is held at 0.61 W/(m K).", "By the fitted force constants, the lowest optical mode at Γ is 22 cm⁻¹, moving the atoms mostly along a, with 99% of its kinetic energy on Tl; and the lowest mode of the waves that double the cell, at q = (1/2, 1/2, 1/2), is 11 cm⁻¹, with 100% of its kinetic energy on Tl. Under 40 cm⁻¹ the fit can be off by tens of cm⁻¹, and can hide a weak instability. A mode can be low because its atoms are heavy, so these shares needn't show which atom is held most loosely.", "At 600 K its phonons are strongly damped. Heat then also shifts their frequencies, which is left out, and can change the value by a third or more.", "A separate calculation of its harmonic spectrum, by frozen waves, found no imaginary mode at its own wavevectors."]}, "run_times": {"this_property": ["Drawing of randomly displaced supercells: 2 s on 4 vCPUs (AMD EPYC).", "r²SCAN single point, 44 runs: from 6 s (60 atoms, 6 k-points) to 13 s (60 atoms, 12 k-points) on 16 vCPUs (AMD EPYC), summing to 6.5 min.", "r²SCAN single point, 78 runs: from 10 s (36 atoms, 2×2×2 k-mesh) to 28 s (48 atoms, 2×2×2 k-mesh) on 4 vCPUs (AMD EPYC), summing to 24 min.", "r²SCAN DFPT permittivity and Born charges with their ground state (12 atoms, 60 k-points, further k-points of its own for the field's response): 10 s on 16 vCPUs (AMD EPYC).", "phono3py and FourPhonon, phonon Boltzmann transport with three-phonon scattering and randomly sampled four-phonon processes, after a fit of force constants to given forces (12 atoms, 726 three-phonon q-points): 5.3 min on 16 vCPUs (AMD EPYC).", "Together these used 4.8 vCPU-hours."]}}